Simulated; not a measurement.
{"material": "amorphous SiO₂/largely crystalline HfO₂ with an oxide layer of Ga, at 10.9×10¹⁴ cations/cm²", "family": "thinner and thicker dipole layers between amorphous silica and largely crystalline hafnia", "design": {"dopant": "Ga", "codopant": null, "share": 50, "cations": 12}, "added_cations_1e14_per_cm2": {"Ga": 10.88}, "method": "Learned potentials made this structure. NEP89 quenched the two films, and PET-MAD relaxed them, and then, with every mass set to 25 u, melted the middle of the stack at 5000 K, held it at 3200 K for 4.5 ps, cooled it to 1400 K in 9 ps and then to 100 K, and relaxed it. r²SCAN at 500 eV (PAW, Γ point, dipole correction) then relaxed it for up to 12 steps, towards 0.12 eV/Å. Atoms tagged 0 stayed where the potentials put them, and those tagged 2 moved as one body. The undoped stacks' and crystalline oxides' values were calculated beforehand in the DFT code, with the same PAW files. A threshold shift is the vacuum step of a blank, which is the same stack with a layer of HfO₂, less this stack's. The blank's layer has as many cations as this one. What HSE06 adds to the blank is taken from a blank with eight. No cell was tested for whether bonds still join the silica to the hafnia.", "check_against_measurements": "At this dose the method failed its check. With La, Al and Y, mean shifts from the blank were 0.37 V off, where predicting no shift gives 0.29, though the three came out in the measured order. From the stack with no layer, which wasn't the check's zero, they were 0.20 V off. The measured values were interpolated or scaled from other doses, and the other elements and quantities are unchecked at this one. No measured shift was compared for Ga.", "limits": "There is no silicon channel, gate metal or fixed charge, and the layer was put at the interface by hand. The potentials have no explicit long-range electrostatics. PET-MAD's energies favour large dipoles more than r²SCAN's do, so it probably exaggerates differences between layers. The slab's free faces can set its gap. The melt's height is fixed by an assumed volume for each oxide, which the added thickness mostly repeats.", "note": "This is one small glass. Its step scatters from glass to glass by 0.6 to 1.2 V, depending on the layer, so only the mean of many is a prediction. A state's shares are as the DFT code divides it among the atoms, and another division would give other shares.", "zero_of_the_shifts": "The blank only adds HfO₂ to HfO₂, which should shift nothing, yet its vacuum step lies 0.41 ± 0.05 V from that of the stack with no layer, for an unknown cause. So the zero of these shifts is unsure by about that much, and those from the blank were mostly more negative than the measured ones.", "threshold_shift_of_all_cells_V": {"mean": 0.132, "standard_error": 0.076, "cells": 128, "mean_from_the_stack_with_no_layer": 0.542}, "r2SCAN": {"vacuum_step_hafnia_less_silica_eV": -3.089, "slab_gap_eV": 2.876, "highest_filled_state_shares": {"Si": 0.03, "O": 0.96, "Hf": 0.0, "Ga": 0.01}, "lowest_empty_state_shares": {"Si": 0.0, "O": 0.39, "Hf": 0.61, "Ga": 0.0}, "threshold_shift_V": 1.465, "largest_force_left_eV_per_angstrom": 0.12, "dopants": {"Ga": {"effective_coordination_number": 4.1, "oxygen_bond_angstrom": 1.859, "share_of_its_oxygens_on_Si": 0.49, "share_of_its_oxygens_on_Hf": 0.54}}, "Si_O_Si_bridges": 38, "oxygens_on_one_Si": 20, "O_O_bonds": 0}, "structure_from_the_learned_potentials": {"cell_angstrom": [10.5, 10.5, 30.0], "elements": "Si Si O O O O Si Si O Si Si Si O O Si O O O O O Si Si Si O Si Si O O Si Si O Si O O O O O Si Si O O O O O O O O O O O Si O Si O O O Si O O O Si O O O O O O O O Si Si O O O O O Hf Hf Hf O O O Hf O O O O O Hf O Hf O Hf O O O O Hf O O Hf O Hf Hf Hf O O Hf Hf O Hf O O O O O Hf O O O O O Hf Hf Hf O Hf O Hf O O O O O O Hf O O O O O Hf O Hf O Ga Ga Ga Ga O O Ga Ga Ga O O Ga O O Ga O O O Ga O Ga O O O O O O Ga O", "tags": "111011101000100000101010100111110001000011100110010010100101111001100101112111111212122221212121122212221112112222121112212121122211112222221121111111111111111111111111111111", "positions_angstrom": [[5.552, 0.24, 16.982], [8.077, 1.051, 9.479], [1.972, 5.725, 9.784], [2.651, 1.291, 7.447], [3.715, 10.014, 13.989], [8.221, 7.107, 12.731], [4.365, 9.811, 12.521], [8.625, 1.405, 6.337], [8.304, 4.635, 11.839], [2.862, 2.906, 7.377], [1.826, 6.92, 8.73], [10.411, 3.842, 6.288], [5.806, 1.379, 15.908], [6.499, 3.457, 7.611], [7.624, 4.631, 7.655], [4.256, 3.054, 6.456], [7.015, 5.874, 6.831], [8.949, 10.359, 5.915], [5.16, 8.408, 12.347], [7.37, 8.236, 5.789], [0.104, 0.167, 11.162], [3.783, 0.12, 7.484], [2.911, 4.464, 10.15], [3.461, 9.398, 6.453], [7.672, 5.558, 12.965], [7.291, 8.768, 8.995], [8.755, 1.414, 7.981], [5.35, 3.124, 12.018], [6.352, 1.866, 11.978], [9.029, 4.838, 10.373], [5.421, 0.52, 12.097], [4.863, 4.644, 12.135], [2.096, 7.242, 5.584], [6.136, 8.044, 8.105], [7.091, 1.838, 5.851], [2.3, 3.448, 11.199], [9.135, 4.276, 7.2], [0.604, 6.722, 6.071], [6.324, 7.329, 6.642], [3.176, 3.6, 8.836], [2.678, 3.721, 15.229], [1.335, 0.24, 10.076], [7.211, 1.964, 10.556], [7.843, 4.937, 9.218], [9.776, 2.42, 5.706], [7.619, 8.239, 10.53], [1.702, 8.312, 9.541], [1.421, 3.504, 6.871], [3.222, 7.095, 7.907], [9.815, 6.266, 10.402], [3.409, 7.758, 6.429], [8.639, 8.682, 8.036], [1.664, 6.661, 15.896], [4.869, 7.239, 5.92], [3.156, 9.643, 11.461], [10.0, 7.893, 5.806], [8.78, 8.806, 6.388], [2.481, 5.894, 17.077], [7.026, 10.352, 9.243], [10.042, 3.598, 10.324], [2.231, 4.592, 13.884], [3.614, 4.788, 13.128], [0.315, 1.327, 12.249], [5.224, 0.85, 7.26], [3.758, 9.966, 8.945], [10.344, 9.162, 11.775], [4.338, 5.093, 10.676], [0.204, 5.249, 5.451], [0.657, 6.54, 7.689], [2.527, 9.657, 9.99], [5.748, 2.313, 6.739], [9.294, 0.455, 10.288], [6.521, 4.267, 18.952], [6.271, 2.445, 20.736], [7.91, 2.512, 24.544], [0.055, 2.81, 16.405], [7.524, 6.08, 19.02], [4.958, 4.334, 20.362], [7.401, 9.463, 19.077], [1.346, 4.233, 19.146], [0.627, 9.569, 18.1], [2.66, 6.016, 24.537], [10.052, 7.74, 20.435], [10.351, 2.514, 24.487], [6.246, 7.697, 18.965], [7.912, 6.01, 24.539], [2.653, 9.515, 24.541], [10.305, 7.767, 22.53], [9.056, 7.763, 24.116], [3.234, 8.043, 19.393], [6.469, 9.511, 23.016], [0.618, 1.452, 18.715], [9.057, 0.76, 24.119], [3.704, 5.965, 20.844], [7.582, 4.258, 22.727], [5.023, 4.985, 15.853], [1.542, 0.598, 15.877], [3.803, 0.762, 24.117], [5.055, 0.761, 22.532], [7.584, 0.759, 22.73], [9.438, 4.476, 16.555], [5.056, 7.76, 22.53], [3.803, 7.764, 24.114], [3.806, 4.263, 24.118], [10.086, 0.786, 20.361], [5.915, 9.581, 20.692], [3.722, 2.714, 20.355], [1.22, 6.016, 23.01], [10.261, 0.604, 16.958], [8.753, 7.902, 18.669], [6.47, 6.01, 23.015], [7.583, 7.763, 22.728], [5.055, 4.262, 22.534], [10.307, 0.762, 22.531], [0.922, 9.486, 20.796], [10.352, 6.015, 24.484], [2.35, 6.021, 19.263], [8.822, 9.543, 20.572], [2.986, 2.707, 17.541], [2.333, 7.767, 22.722], [2.334, 0.766, 22.725], [3.094, 0.42, 19.591], [6.468, 2.508, 23.017], [7.609, 2.57, 19.04], [1.217, 9.516, 23.011], [9.123, 4.086, 18.544], [4.798, 0.952, 20.408], [10.347, 9.516, 24.486], [1.22, 2.515, 23.013], [2.658, 2.515, 24.542], [0.698, 7.196, 18.838], [0.853, 3.977, 13.362], [0.952, 6.031, 20.945], [8.963, 5.962, 20.438], [5.094, 9.511, 24.484], [9.056, 4.26, 24.114], [5.1, 2.511, 24.49], [5.102, 6.015, 24.49], [7.905, 9.512, 24.549], [2.334, 4.265, 22.727], [6.253, 6.017, 20.851], [10.284, 4.231, 20.396], [10.306, 4.261, 22.528], [4.889, 7.608, 20.472], [8.636, 0.728, 18.606], [6.906, 8.426, 12.482], [0.618, 3.054, 11.74], [1.865, 2.385, 16.096], [8.011, 9.618, 15.439], [1.918, 6.098, 14.441], [4.117, 10.04, 16.925], [2.167, 2.437, 19.258], [6.741, 4.954, 15.858], [2.069, 9.466, 19.238], [6.818, 9.639, 16.995], [7.865, 5.876, 17.047], [3.695, 4.388, 16.89], [5.925, 0.846, 18.598], [8.918, 2.519, 20.535], [2.888, 9.756, 15.546], [7.266, 9.493, 13.883], [6.058, 5.575, 12.77], [8.022, 5.12, 14.507], [7.331, 1.951, 15.044], [8.678, 0.873, 15.667], [10.288, 7.965, 17.386], [1.869, 8.25, 16.001], [0.948, 2.444, 20.938], [7.702, 3.326, 16.346], [0.053, 6.318, 16.334], [7.322, 2.047, 13.272], [4.046, 4.939, 18.678], [9.375, 7.775, 11.205], [9.574, 9.169, 16.238]]}, "structure_after_r2SCAN": {"cell_angstrom": [10.5, 10.5, 30.0], "elements": "Si Si O O O O Si Si O Si Si Si O O Si O O O O O Si Si Si O Si Si O O Si Si O Si O O O O O Si Si O O O O O O O O O O O Si O Si O O O Si O O O Si O O O O O O O O Si Si O O O O O Hf Hf Hf O O O Hf O O O O O Hf O Hf O Hf O O O O Hf O O Hf O Hf Hf Hf O O Hf Hf O Hf O O O O O Hf O O O O O Hf Hf Hf O Hf O Hf O O O O O O Hf O O O O O Hf O Hf O Ga Ga Ga Ga O O Ga Ga Ga O O Ga O O Ga O O O Ga O Ga O O O O O O Ga O", "tags": "111011101000100000101010100111110001000011100110010010100101111001100101112111111212122221212121122212221112112222121112212121122211112222221121111111111111111111111111111111", "positions_angstrom": [[5.545, 0.441, 16.636], [8.053, 1.081, 9.445], [2.022, 5.755, 9.811], [2.651, 1.291, 7.447], [3.916, 10.081, 13.862], [8.349, 7.122, 12.694], [4.424, 9.874, 12.34], [8.625, 1.405, 6.337], [8.482, 4.628, 11.744], [2.862, 2.906, 7.377], [1.826, 6.92, 8.73], [10.411, 3.842, 6.288], [5.726, 1.59, 15.56], [6.499, 3.457, 7.611], [7.624, 4.631, 7.655], [4.256, 3.054, 6.456], [7.015, 5.874, 6.831], [8.949, 10.359, 5.915], [5.198, 8.466, 12.115], [7.37, 8.236, 5.789], [0.111, 0.249, 11.117], [3.783, 0.12, 7.484], [3.016, 4.525, 10.107], [3.461, 9.398, 6.453], [7.826, 5.568, 12.822], [7.291, 8.768, 8.995], [8.755, 1.414, 7.981], [5.31, 3.223, 12.002], [6.317, 1.971, 11.808], [9.13, 4.88, 10.249], [5.398, 0.622, 11.89], [4.962, 4.786, 11.992], [2.096, 7.242, 5.584], [6.136, 8.044, 8.105], [7.091, 1.838, 5.851], [2.444, 3.569, 11.259], [9.135, 4.276, 7.2], [0.604, 6.722, 6.071], [6.324, 7.329, 6.642], [3.176, 3.6, 8.836], [2.648, 4.008, 14.849], [1.294, 0.265, 9.98], [7.137, 2.084, 10.38], [7.843, 4.937, 9.218], [9.776, 2.42, 5.706], [7.688, 8.214, 10.496], [1.676, 8.318, 9.534], [1.421, 3.504, 6.871], [3.222, 7.095, 7.907], [9.872, 6.329, 10.292], [3.409, 7.758, 6.429], [8.639, 8.682, 8.036], [1.694, 6.887, 15.497], [4.869, 7.239, 5.92], [3.099, 9.701, 11.432], [10.0, 7.893, 5.806], [8.78, 8.806, 6.388], [2.586, 6.16, 16.643], [7.026, 10.352, 9.243], [10.164, 3.66, 10.125], [2.237, 4.877, 13.484], [3.696, 5.175, 12.9], [0.424, 1.431, 12.169], [5.224, 0.85, 7.26], [3.758, 9.966, 8.945], [10.385, 9.242, 11.746], [4.492, 5.144, 10.49], [0.204, 5.249, 5.451], [0.657, 6.54, 7.689], [2.491, 9.677, 9.946], [5.748, 2.313, 6.739], [9.234, 0.562, 10.364], [6.631, 4.6, 18.546], [6.381, 2.748, 20.303], [8.028, 2.815, 24.112], [0.067, 3.052, 15.992], [7.682, 6.389, 18.645], [5.079, 4.631, 19.921], [7.503, 9.75, 18.666], [1.491, 4.522, 18.75], [0.673, 9.887, 17.785], [2.778, 6.32, 24.106], [10.196, 8.062, 19.994], [10.47, 2.818, 24.055], [6.361, 7.983, 18.553], [8.03, 6.314, 24.107], [2.771, 9.819, 24.11], [10.423, 8.07, 22.098], [9.174, 8.067, 23.685], [3.337, 8.352, 19.003], [6.588, 9.815, 22.585], [0.683, 1.778, 18.292], [9.175, 1.064, 23.687], [3.844, 6.26, 20.404], [7.701, 4.562, 22.296], [5.096, 4.978, 15.411], [1.578, 0.835, 15.501], [3.922, 1.066, 23.685], [5.174, 1.065, 22.1], [7.703, 1.062, 22.299], [9.497, 4.74, 16.059], [5.174, 8.064, 22.098], [3.922, 8.068, 23.682], [3.924, 4.567, 23.687], [10.177, 1.098, 19.926], [6.041, 9.873, 20.299], [3.844, 3.025, 19.932], [1.338, 6.32, 22.579], [10.286, 0.879, 16.564], [8.87, 8.182, 18.263], [6.588, 6.314, 22.584], [7.702, 8.066, 22.297], [5.174, 4.565, 22.102], [10.425, 1.066, 22.099], [1.066, 9.778, 20.398], [10.471, 6.319, 24.052], [2.477, 6.314, 18.836], [8.942, 9.841, 20.152], [3.025, 2.933, 17.12], [2.452, 8.07, 22.291], [2.453, 1.069, 22.294], [3.17, 0.763, 19.237], [6.587, 2.812, 22.585], [7.751, 2.921, 18.526], [1.335, 9.819, 22.58], [9.234, 4.478, 18.132], [4.924, 1.27, 19.99], [10.466, 9.819, 24.055], [1.338, 2.818, 22.582], [2.777, 2.819, 24.111], [0.822, 7.461, 18.396], [0.795, 4.292, 13.071], [1.102, 6.35, 20.518], [9.111, 6.28, 20.068], [5.213, 9.815, 24.053], [9.175, 4.563, 23.683], [5.219, 2.815, 24.059], [5.22, 6.319, 24.058], [8.023, 9.815, 24.118], [2.453, 4.568, 22.296], [6.388, 6.328, 20.439], [10.398, 4.539, 19.95], [10.424, 4.564, 22.097], [5.01, 7.913, 20.042], [8.711, 1.017, 18.196], [6.948, 8.385, 12.284], [0.685, 3.139, 11.573], [1.884, 2.628, 15.682], [8.059, 9.842, 15.07], [1.901, 6.406, 14.017], [4.099, 10.246, 16.693], [2.272, 2.7, 18.858], [6.764, 5.053, 15.728], [2.199, 9.793, 18.819], [6.839, 9.872, 16.602], [7.901, 6.153, 16.643], [3.72, 4.595, 16.478], [5.983, 1.065, 18.199], [9.053, 2.848, 20.066], [2.888, 9.974, 15.289], [7.341, 9.608, 13.527], [6.219, 5.644, 12.616], [8.156, 5.011, 14.353], [7.289, 2.168, 14.807], [8.679, 1.106, 15.324], [10.465, 8.271, 16.957], [1.803, 8.484, 15.714], [1.077, 2.733, 20.518], [7.705, 3.427, 16.297], [0.107, 6.513, 15.963], [7.363, 2.152, 13.043], [4.149, 5.199, 18.236], [9.491, 7.815, 11.159], [9.633, 9.445, 15.881]]}, "run_times": ["melt and quench of 2 cells with the learned potential PET-MAD, 64 runs (174 atoms): 2,351 to 6,699 s each on 4 vCPUs (AMD EPYC, Intel Xeon).", "r²SCAN relaxation, 128 runs (174 atoms): 99 to 1,350 s each on 16 vCPUs (AMD EPYC, Intel Xeon).", "HSE06 single point, 4 runs (174 atoms): 418 to 975 s each on 16 vCPUs (AMD EPYC, Intel Xeon)."]}